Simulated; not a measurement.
{"formula": "C4H8N2OS", "space_group": "P2_1/c", "property": "refractive index and optical absorption", "method": {"name": "r²SCAN+rVV10 by independent particles, moved to HSE06's gap, without excitons, local fields, phonons or spin–orbit coupling", "program": "dft", "known_error": "In our tests on three crystals of molecules or rare-gas atoms the refractive index was 6 to 9% too high, partly because their relaxed cells are denser than the measured ones."}, "notes": ["Local fields, which are strong in a molecule or a molecular ion, would lower the index most along its bonds, and can halve the birefringence, though they hardly changed a carbonate's.", "The onsets rest on HSE06's gap, which is too narrow in such crystals, and leave out excitons, which lower a real edge and so take back much of that error, or reverse it. In our two tests, that gap lay 0.3 and 0.4 eV above the measured edge of absorption.", "The remaining notes are on the crystal's structure and ground state.", "In a crystal of molecules, the gap in r²SCAN+rVV10 was typically 35 to 45% narrower than by G₀W₀ in our tests."], "caution": "The crystal's structure or ground state is in some doubt; see the notes after the results.", "structure": {"cell": {"a": 4.746, "b": 14.379, "c": 9.406, "beta": 108.87}, "sites": [["C", "4e", -0.0381, 0.1305, 0.4479], ["C", "4e", 0.0864, 0.1914, 0.3508], ["C", "4e", 0.2991, 0.236, 0.9385], ["C", "4e", 0.3754, 0.6107, 0.6006], ["H", "4e", 0.0895, 0.7291, 0.2348], ["H", "4e", 0.1464, 0.6717, 0.9872], ["H", "4e", 0.2021, 0.5815, 0.1208], ["H", "4e", 0.1386, 0.0902, 0.5273], ["H", "4e", 0.1417, 0.5357, 0.4168], ["H", "4e", 0.2004, 0.1501, 0.2881], ["H", "4e", 0.3892, 0.6213, 0.3899], ["H", "4e", 0.3725, 0.2011, 0.7423], ["O", "4e", 0.3526, 0.2232, 0.0741], ["N", "4e", 0.2954, 0.587, 0.4575], ["N", "4e", 0.4277, 0.1841, 0.8534], ["S", "4e", 0.2551, 0.5577, 0.7299]], "relaxed_in": "r²SCAN+rVV10", "starting_structure": "a measured one from the Crystallography Open Database"}, "values": {"refractive_index_at_long_wavelengths": 1.73, "electronic_permittivity": 2.98, "refractive_index_at_589_nm": 1.77, "refractive_index_at_589_nm_by_polarisation": {"nearly perpendicular to the bc plane": 1.66, "along b": 1.72, "at 10° from c": 1.91}, "birefringence_at_long_wavelengths": 0.219, "birefringence_at_589_nm": 0.254, "abbe_number": 25, "onset_of_direct_absorption_at_1_per_μm_eV": 4.33, "onset_above_band_gap_eV": 0.24, "onset_of_direct_absorption_at_10_per_μm_eV": 4.54, "direct_absorption_at_589_nm_per_μm": 0, "efficiency_of_an_ideal_solar_cell_0.5_μm_thick_by_direct_absorption_percent": 0.0}, "ground_state": {"method": "r²SCAN+rVV10", "program": "dft", "energy_above_hull_meV_per_atom": 107, "magnetic_order": "none"}, "notes_on_the_results": {"notes": ["Every transition is moved up by 0.91 eV, which makes the least direct gap 4.14 eV, as in HSE06. The band gap in HSE06 is 4.09 eV, and without phonons nothing is absorbed between the two.", "The transition across r²SCAN+rVV10's least direct gap, at Γ, is forbidden or nearly so: its Kane energy 2|p|²/m is under 0.01 eV. The first transition at that point whose mean Kane energy is 1 eV or more lies 0.78 eV higher.", "Some polarisation reaches 1 per μm at 4.27 eV, and at 4.46 eV all of them do, a spread of 0.19 eV. The first polarisation lies along b and the last at 40° from a, 90° apart.", "Up to 11 eV, the mean ε₂, smoothed by 0.1 eV, has peaks of 4.7 at 4.8 eV, 2.4 at 6.2 eV and 2.4 at 8.6 eV.", "The remaining notes are on the crystal's structure and ground state.", "Its volume ends 8% smaller and its cell's a ends 7% shorter than in the measured structure from which it began. The calculation leaves out thermal and zero-point expansion."]}, "run_times": {"this_property": ["HSE06 single point with band energies (64 atoms, 8 k-points, bands at 5 k-points): 25 s on 16 vCPUs (AMD EPYC).", "r²SCAN+rVV10 single point with independent-particle optics (64 atoms, 36 k-points, 18-point k-mesh for the optics, 242 bands, k·p interpolation between the k-points): 3.5 min on 16 vCPUs (Intel Xeon).", "r²SCAN+rVV10 single point with independent-particle optics (64 atoms, 36 k-points, 1 k-point for the optics, 89 empty bands): 26 s on 16 vCPUs (AMD EPYC).", "Together these used 70 vCPU-minutes."]}}